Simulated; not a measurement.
{"formula": "YMo16O44", "space_group": "P1", "property": "band gap", "method": {"name": "HSE06, without phonons or spin–orbit coupling", "program": "dft", "known_error": "In our one test on a magnet of a 4d or 5d metal HSE06's gap was about 2 eV wider than the measured one, and in 44 magnetic insulators of 3d metals it missed by 0.7 eV on average."}, "notes": ["Those differ slightly, which adds to the error of any difference between the runs, and can by itself fail a check.", "The least direct gap is taken within one spin.", "An atomic sphere holds only a third to three quarters of a 4d or 5d ion's spin.", "Coordinates of k are in the reciprocal axes of the conventional cell.", "The remaining notes are on the crystal's structure and ground state.", "The gap in r²SCAN+U may be too narrow, but a U on Mo or W can also open a gap in a crystal that is really a metal.", "r²SCAN+U can choose the wrong magnetic order, or give one to a crystal that really has none.", "With a U, an order of the d orbitals can distort a crystal far more than it really does."], "caution": "Some of these results are doubtful; see the notes after them.", "structure": {"cell": {"a": 10.884, "b": 10.9, "c": 11.18, "alpha": 90.25, "beta": 118.83, "gamma": 119.95}, "sites": [["Y", "1a", 0, 0, 0], ["Mo", "1a", 0.1989, 0.3421, 0.625], ["Mo", "1a", 0.2303, 0.5761, 0.3822], ["Mo", "1a", 0.2544, 0.6285, 0.8704], ["Mo", "1a", 0.2725, 0.8376, 0.1505], ["Mo", "1a", 0.2786, 0.8586, 0.624], ["Mo", "1a", 0.2844, 0.1231, 0.8527], ["Mo", "1a", 0.2998, 0.1494, 0.4424], ["Mo", "1a", 0.313, 0.4349, 0.147], ["Mo", "1a", 0.6917, 0.57, 0.8525], ["Mo", "1a", 0.7057, 0.8534, 0.5582], ["Mo", "1a", 0.7222, 0.881, 0.1492], ["Mo", "1a", 0.7257, 0.1485, 0.3772], ["Mo", "1a", 0.7337, 0.163, 0.8497], ["Mo", "1a", 0.7545, 0.3763, 0.1284], ["Mo", "1a", 0.778, 0.4286, 0.6245], ["Mo", "1a", 0.8041, 0.655, 0.3771], ["O", "1a", 0.0009, 0.5258, 0.7486], ["O", "1a", 0.0077, 0.4795, 0.2538], ["O", "1a", 0.0436, 0.7697, 0.5039], ["O", "1a", 0.0922, 0.8396, 0.084], ["O", "1a", 0.1709, 0.0074, 0.9196], ["O", "1a", 0.1756, 0.0885, 0.255], ["O", "1a", 0.1755, 0.1994, 0.7428], ["O", "1a", 0.2048, 0.1983, 0.5082], ["O", "1a", 0.2265, 0.4622, 0.4958], ["O", "1a", 0.2312, 0.4787, 0.7439], ["O", "1a", 0.2325, 0.4971, 0.0002], ["O", "1a", 0.2407, 0.4457, 0.2579], ["O", "1a", 0.2457, 0.2525, 0.0832], ["O", "1a", 0.2607, 0.7227, 0.4917], ["O", "1a", 0.2709, 0.7125, 0.2519], ["O", "1a", 0.2778, 0.7786, 0.006], ["O", "1a", 0.279, 0.7568, 0.7466], ["O", "1a", 0.3058, 0.022, 0.7478], ["O", "1a", 0.3152, 0.0048, 0.5051], ["O", "1a", 0.4584, 0.0208, 0.2623], ["O", "1a", 0.4657, 0.4451, 0.7507], ["O", "1a", 0.4921, 0.269, 0.9966], ["O", "1a", 0.4982, 0.6936, 0.4954], ["O", "1a", 0.5058, 0.3086, 0.507], ["O", "1a", 0.5149, 0.7348, 0.0021], ["O", "1a", 0.5381, 0.5559, 0.2498], ["O", "1a", 0.545, 0.9804, 0.7377], ["O", "1a", 0.6896, 0.997, 0.4959], ["O", "1a", 0.6973, 0.9791, 0.2523], ["O", "1a", 0.728, 0.2453, 0.2514], ["O", "1a", 0.7294, 0.2231, 0.9942], ["O", "1a", 0.7353, 0.2877, 0.7489], ["O", "1a", 0.7427, 0.2788, 0.5026], ["O", "1a", 0.7595, 0.7526, 0.9203], ["O", "1a", 0.764, 0.5667, 0.741], ["O", "1a", 0.7757, 0.5062, 0.9963], ["O", "1a", 0.7769, 0.5273, 0.2535], ["O", "1a", 0.7766, 0.541, 0.4988], ["O", "1a", 0.7989, 0.8062, 0.49], ["O", "1a", 0.8285, 0.8041, 0.2585], ["O", "1a", 0.8337, 0.9152, 0.7461], ["O", "1a", 0.8404, 0, 0.086], ["O", "1a", 0.9147, 0.1617, 0.9162], ["O", "1a", 0.9625, 0.2334, 0.4985]], "relaxed_in": "r²SCAN+U (U = 2.7 eV on Mo)", "starting_structure": "a calculated one from the Materials Cloud three-dimensional crystals database, as copied in the data set Massive Atomic Diversity"}, "values": {"band_gap_eV": 0.89, "gap_type": "between opposite spins", "valence_top_at": "zone-boundary point k = (−0.5, 0.5, 0.5)", "conduction_bottom_at": "zone-boundary point k = (0.5, 0, 0)", "least_direct_gap_eV": 0.97, "least_direct_gap_at": "zone-boundary point k = (0.5, 0, 0)", "sizes_of_the_largest_moments_within_atomic_spheres_μB": {"Mo": 1.22, "O": 0.14}}, "ground_state": {"method": "r²SCAN+U", "program": "dft", "energy_above_hull_meV_per_atom": 3, "band_gap_eV": 0.9, "magnetic_order": "ferrimagnetic"}, "notes_on_the_results": {"notes": ["The valence top is in the majority spin, and the conduction bottom in the other.", "HSE06 can hold up moments and open a false gap in a compound of a 4d or 5d metal that is really a metal, as many ruthenates and molybdates are.", "The remaining notes are on the crystal's structure and ground state.", "The crystal's relaxation began in space group R-3 with 61 atoms in the primitive cell, and didn't keep that symmetry."]}, "run_times": {"this_property": ["HSE06 single point with band energies (61 atoms, 8 k-points, bands at 3 k-points, spin-polarised): 3.1 min on 32 vCPUs (AMD EPYC).", "PBEsol+U single point, 2 runs (61 atoms, 4 k-points, spin-polarised): 40 to 83 s each on 4 vCPUs (Intel Xeon).", "PBEsol+U search for the lowest filling of the orbitals (61 atoms, 4 k-points, spin-polarised, light settings): 75 s on 16 vCPUs (AMD EPYC).", "HSE06 single point with band energies (61 atoms, 8 k-points, bands at 3 k-points, spin-polarised): 30 min on 32 vCPUs (Intel Xeon).", "Together these used 18 vCPU-hours."]}}